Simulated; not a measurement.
{"formula": "Ti5C4N", "space_group": "Immm", "property": "vacancy", "of": {"defect": "N vacancy", "charge": 0}, "method": {"name": "r²SCAN supercell, relaxed in a fixed cell", "program": "dft", "known_error": "In 25 pure metals the vacancy's energy was 0.3 eV from the measured one on average and up to 1.1 eV off; no alloy or metallic compound was checked, and of magnetic compounds only two oxides, whose O vacancies were 0.3 and 0.9 eV too high."}, "notes": ["It is in a supercell of 80 atoms that repeats every 10.1 Å.", "In the compound the chemical potential of N is at most its element's, and wherever it is lower, the vacancy costs less by as much."], "structure": {"cell": {"a": 3.045, "b": 4.307, "c": 15.236}, "sites": [["Ti", "2a", 0, 0, 0], ["Ti", "4i", 0, 0, 0.1999], ["Ti", "4i", 0, 0, 0.3991], ["C", "4j", 0.5, 0, 0.0992], ["C", "4j", 0.5, 0, 0.3014], ["N", "2d", 0.5, 0, 0.5]], "relaxed_in": "r²SCAN", "starting_structure": "a calculated one from the Alexandria database"}, "values": {"formation_energy_with_its_atom_put_in_its_element_eV": 2.87, "the_same_with_no_atom_moved_eV": 3.64, "element_as": "N₂ molecules", "change_of_net_moment_muB": 0.0}, "ground_state": {"method": "r²SCAN", "program": "dft", "energy_above_hull_meV_per_atom": 0, "magnetic_order": "none"}, "notes_on_the_results": {"notes": ["Relaxing moves the nearest atoms: 6 Ti by 0.11 Å outwards on average.", "A learned potential (PET-OMat) gave DFT its first guess, and found no other low minimum by pushing the atoms around this vacancy."]}, "run_times": {"this_property": ["The learned potential PET-OMat, relaxations of a supercell with a vacancy (79 atoms, 1 defect position): 25 s on 16 vCPUs (AMD EPYC).", "r²SCAN relaxation in a fixed cell, 2 runs (3×3×3 k-mesh, 4 steps): 33 s (80 atoms) and 37 s (79 atoms) on 16 vCPUs (AMD EPYC).", "r²SCAN single point, 5 runs: from 23 s (79 atoms, 3×3×3 k-mesh) to 1.9 min (79 atoms, 168 k-points) on 16 vCPUs (AMD EPYC), summing to 4.5 min.", "r²SCAN single point (10 atoms, 216 k-points): 9 s on 4 vCPUs (AMD EPYC).", "Together these used 98 vCPU-minutes.", "Its runs, timed or not, include those on the perfect crystal, but not any shared ones behind its element's energy."]}}